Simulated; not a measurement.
{"material": "amorphous Al₂Zr₂O₇ on Si", "family": "amorphous insulators on silicon, germanium and other cubic channels", "design": {"channel": "Si", "host": "Al", "guest": "Zr", "share": 0.5, "nitrogen": 0}, "what": "one cell of amorphous Al₂Zr₂O₇", "formula": "Al20Zr20O70", "method": "Quenched from the melt with the learned potential PET-MAD, which also gave the vibrations, and relaxed with its cell in r²SCAN (our DFT code). The gap with vibrations is from one snapshot, so its difference from the gap at rest is noisy. A gap is at Γ. It passes over one filled level for every 20 anions, and up to as many empty ones that are spread over fewer than ten atoms. The optical permittivity is from r²SCAN in VASP.", "check_against_measurements": {"summary": "This method failed its check, against internal photoemission from one group on 12 channels and photoemission from seven groups on silicon. Between channels, a change in the insulator's conduction edge over the channel's valence edge was 0.68 eV off (root mean square), where 0.5 was allowed and predicting no change gives 0.70. A change of insulator was 0.69 eV off for electrons, against 0.64, and 0.87 for holes, against 0.92. Without silica, both were about twice as far off as predicting no change. Against internal photoemission, the conduction edges of insulators other than silica lay 0.5 eV too low on silicon, on average, and 0.5 eV too high on germanium. Barriers for holes were 0.7 eV too high on average, and Al₂O₃'s and HfO₂'s on silicon 0.9 to 2.3 eV too high. Nine of the alloy channels weren't compared, SiGe among them. The channel's gap, which the barrier for electrons subtracts, is unchecked, as are the density, the permittivity and the bonds.", "properties": {}}, "caveats": ["By our own rule, a cell is partly crystallised if its cations' strongest Bragg peak is over half a perfect crystal's. Glassy ones have 0.15 to 0.4 of it, and some lie between.", "The hybrid's gaps of these glasses can miss those of real films by about 2 eV either way. Silica's is 9.9 eV against a measured 8.9 (Afanas'ev and Stesmans, 2000)."], "quench_ps": 13.8, "partly_crystallised": false, "density_g_cm3": 4.313, "optical_permittivity_zz": 3.694, "gap_ev": {"r2scan": 4.463, "hse06": 5.599, "dielectric_dependent_pbe0": 6.572, "dielectric_dependent_pbe0_with_vibrations": 6.319}, "cations": {"Al": {"anions_around": 4.3, "median_bond_angstrom": 1.79}, "Zr": {"anions_around": 6.75, "median_bond_angstrom": 2.147}}, "largest_force_left_ev_angstrom": 0.034, "structure_from_learned_potential": {"lattice_angstrom": [[11.046, 0.0, 0.0], [0.0, 11.046, 0.0], [0.0, 0.0, 11.046]], "sites_fractional": [["O", 0.3687, 0.4858, 0.0741], ["O", 0.9598, 0.1456, 0.8179], ["O", 0.6667, 0.7047, 0.0229], ["O", 0.0499, 0.5676, 0.9164], ["O", 0.7779, 0.3265, 0.2472], ["Al", 0.2694, 0.2684, 0.6441], ["O", 0.0071, 0.575, 0.5008], ["O", 0.5043, 0.1944, 0.1635], ["O", 0.8747, 0.965, 0.9607], ["Zr", 0.6368, 0.2062, 0.2913], ["O", 0.7341, 0.0493, 0.3523], ["Al", 0.5312, 0.782, 0.0544], ["O", 0.8137, 0.4165, 0.4735], ["O", 0.1922, 0.0793, 0.3599], ["Al", 0.4166, 0.4003, 0.3926], ["O", 0.3591, 0.9378, 0.4912], ["Al", 0.8182, 0.1052, 0.0076], ["Zr", 0.9156, 0.4998, 0.8047], ["Al", 0.302, 0.5668, 0.6788], ["Zr", 0.8038, 0.0054, 0.5212], ["Al", 0.3451, 0.6104, 0.1719], ["O", 0.3713, 0.2827, 0.5096], ["O", 0.6332, 0.8109, 0.7594], ["Al", 0.6999, 0.9552, 0.2106], ["O", 0.1928, 0.3799, 0.9901], ["O", 0.1655, 0.9765, 0.7193], ["O", 0.3797, 0.8808, 0.7184], ["O", 0.0779, 0.9031, 0.1419], ["O", 0.1484, 0.2273, 0.1548], ["O", 0.5684, 0.9329, 0.0852], ["O", 0.7058, 0.1813, 0.925], ["Al", 0.6803, 0.4597, 0.2277], ["O", 0.2827, 0.8741, 0.937], ["O", 0.9264, 0.6855, 0.0862], ["O", 0.2931, 0.9418, 0.2058], ["O", 0.9066, 0.9057, 0.66], ["Zr", 0.9551, 0.2895, 0.2154], ["Zr", 0.6692, 0.3923, 0.5658], ["Zr", 0.4628, 0.1131, 0.5184], ["O", 0.7141, 0.0963, 0.1331], ["Zr", 0.1638, 0.6109, 0.3903], ["O", 0.5633, 0.3903, 0.3084], ["O", 0.4384, 0.6494, 0.6953], ["O", 0.8166, 0.856, 0.1672], ["O", 0.2307, 0.2273, 0.8231], ["Zr", 0.3595, 0.3897, 0.9071], ["O", 0.9912, 0.9919, 0.4465], ["Al", 0.6796, 0.7363, 0.3813], ["Zr", 0.6563, 0.3697, 0.9136], ["O", 0.7324, 0.3348, 0.7312], ["O", 0.7954, 0.7985, 0.4705], ["O", 0.3326, 0.3037, 0.2828], ["O", 0.3518, 0.1236, 0.6653], ["Zr", 0.0816, 0.2364, 0.9527], ["Al", 0.0812, 0.6952, 0.8291], ["O", 0.0368, 0.819, 0.913], ["Zr", 0.5479, 0.1029, 0.0091], ["Zr", 0.9975, 0.9695, 0.8049], ["Al", 0.3487, 0.7714, 0.8337], ["O", 0.1048, 0.432, 0.3399], ["O", 0.963, 0.3778, 0.6744], ["O", 0.3032, 0.4158, 0.7264], ["Zr", 0.4279, 0.8601, 0.3335], ["Zr", 0.9658, 0.7553, 0.5423], ["O", 0.1308, 0.0507, 0.949], ["Zr", 0.3016, 0.0518, 0.8364], ["O", 0.4634, 0.7202, 0.9248], ["O", 0.2314, 0.6718, 0.7848], ["O", 0.6083, 0.2294, 0.4784], ["Zr", 0.3261, 0.1341, 0.2195], ["Al", 0.8747, 0.2492, 0.7309], ["O", 0.0073, 0.4367, 0.131], ["O", 0.4408, 0.7327, 0.1759], ["Al", 0.042, 0.5796, 0.0748], ["O", 0.0278, 0.7489, 0.3555], ["O", 0.3403, 0.0875, 0.0332], ["O", 0.975, 0.6637, 0.7158], ["Al", 0.2578, 0.8995, 0.6092], ["Al", 0.7762, 0.7016, 0.1354], ["Zr", 0.1304, 0.8966, 0.3241], ["Al", 0.5284, 0.6183, 0.5689], ["Al", 0.2134, 0.9518, 0.0565], ["Al", 0.0767, 0.1329, 0.4551], ["O", 0.4673, 0.0625, 0.3381], ["O", 0.9382, 0.1799, 0.0744], ["O", 0.9735, 0.2336, 0.3854], ["O", 0.1784, 0.6067, 0.157], ["Al", 0.9475, 0.8525, 0.057], ["O", 0.1287, 0.2429, 0.5626], ["O", 0.1439, 0.8076, 0.5489], ["Zr", 0.9949, 0.3918, 0.4951], ["O", 0.8447, 0.1542, 0.6033], ["O", 0.9286, 0.3467, 0.8971], ["O", 0.6641, 0.573, 0.6428], ["O", 0.5027, 0.4732, 0.5133], ["Al", 0.5427, 0.9319, 0.726], ["O", 0.332, 0.5253, 0.3098], ["O", 0.4955, 0.0259, 0.8479], ["O", 0.602, 0.0087, 0.5981], ["O", 0.7216, 0.6176, 0.2665], ["Zr", 0.6126, 0.6479, 0.8258], ["O", 0.4874, 0.2678, 0.9268], ["O", 0.7561, 0.5379, 0.8696], ["Zr", 0.2158, 0.4034, 0.1807], ["O", 0.2668, 0.7643, 0.3441], ["O", 0.5196, 0.4819, 0.8562], ["O", 0.5349, 0.7197, 0.4502], ["O", 0.6694, 0.4388, 0.0732], ["O", 0.6137, 0.8519, 0.2951], ["O", 0.2503, 0.5622, 0.535]]}, "structure_after_r2scan": {"lattice_angstrom": [[10.783, -0.023, -0.101], [-0.023, 11.181, -0.32], [-0.101, -0.32, 11.136]], "sites_fractional": [["O", 0.3755, 0.4846, 0.085], ["O", 0.9674, 0.1461, 0.8162], ["O", 0.6604, 0.7044, 0.0264], ["O", 0.0409, 0.5672, 0.9069], ["O", 0.7814, 0.3288, 0.2516], ["Al", 0.2831, 0.2739, 0.6283], ["O", 0.9925, 0.581, 0.4806], ["O", 0.5088, 0.1948, 0.1756], ["O", 0.8721, 0.9668, 0.9589], ["Zr", 0.6471, 0.2062, 0.2998], ["O", 0.7366, 0.0469, 0.3529], ["Al", 0.5233, 0.7841, 0.0548], ["O", 0.8202, 0.415, 0.4877], ["O", 0.1866, 0.0856, 0.3441], ["Al", 0.4181, 0.405, 0.3948], ["O", 0.3502, 0.9463, 0.4899], ["Al", 0.8196, 0.1057, 0.0141], ["Zr", 0.9024, 0.4987, 0.7931], ["Al", 0.2935, 0.5527, 0.6732], ["Zr", 0.8049, 0.0035, 0.5218], ["Al", 0.3443, 0.613, 0.1797], ["O", 0.3835, 0.2787, 0.5022], ["O", 0.6298, 0.8023, 0.7655], ["Al", 0.6967, 0.9533, 0.2105], ["O", 0.1847, 0.3975, 0.9896], ["O", 0.1671, 0.9767, 0.7113], ["O", 0.3833, 0.8757, 0.7103], ["O", 0.0761, 0.9044, 0.1298], ["O", 0.1571, 0.2348, 0.1446], ["O", 0.5626, 0.9342, 0.0912], ["O", 0.7071, 0.1804, 0.9323], ["Al", 0.6822, 0.4591, 0.2336], ["O", 0.2827, 0.877, 0.922], ["O", 0.927, 0.6847, 0.0807], ["O", 0.2938, 0.9423, 0.1996], ["O", 0.9102, 0.9058, 0.6564], ["Zr", 0.9625, 0.3014, 0.2207], ["Zr", 0.6686, 0.3939, 0.5674], ["Zr", 0.4697, 0.1102, 0.5229], ["O", 0.7181, 0.0933, 0.1377], ["Zr", 0.1614, 0.621, 0.3943], ["O", 0.5725, 0.3927, 0.3245], ["O", 0.4291, 0.6458, 0.6939], ["O", 0.8157, 0.8556, 0.1624], ["O", 0.2436, 0.227, 0.8531], ["Zr", 0.3587, 0.3873, 0.9113], ["O", 0.9991, 0.9939, 0.4434], ["Al", 0.6749, 0.7374, 0.38], ["Zr", 0.6626, 0.3671, 0.9189], ["O", 0.7364, 0.3396, 0.7291], ["O", 0.7947, 0.8028, 0.4683], ["O", 0.3329, 0.312, 0.2838], ["O", 0.3596, 0.1374, 0.6704], ["Zr", 0.0795, 0.2433, 0.9547], ["Al", 0.0734, 0.6894, 0.8225], ["O", 0.0289, 0.8165, 0.9041], ["Zr", 0.5479, 0.1049, 0.0154], ["Zr", 0.9994, 0.9706, 0.8076], ["Al", 0.3483, 0.7663, 0.8197], ["O", 0.0976, 0.4325, 0.3276], ["O", 0.975, 0.3741, 0.6733], ["O", 0.3035, 0.4074, 0.7269], ["Zr", 0.4226, 0.8712, 0.3253], ["Zr", 0.9611, 0.7516, 0.5433], ["O", 0.1309, 0.0504, 0.9457], ["Zr", 0.3034, 0.0537, 0.8337], ["O", 0.4545, 0.7174, 0.9241], ["O", 0.2251, 0.6627, 0.7801], ["O", 0.6189, 0.224, 0.4848], ["Zr", 0.3244, 0.1399, 0.2207], ["Al", 0.8833, 0.2516, 0.7334], ["O", 0.9972, 0.4365, 0.1206], ["O", 0.4362, 0.7366, 0.1749], ["Al", 0.0399, 0.5728, 0.0652], ["O", 0.0271, 0.7567, 0.3568], ["O", 0.3439, 0.0825, 0.0379], ["O", 0.9628, 0.6556, 0.7079], ["Al", 0.2574, 0.8909, 0.6035], ["Al", 0.7763, 0.6985, 0.1362], ["Zr", 0.1221, 0.9009, 0.3091], ["Al", 0.534, 0.6246, 0.5757], ["Al", 0.2161, 0.9528, 0.0473], ["Al", 0.0768, 0.1366, 0.4497], ["O", 0.4669, 0.0625, 0.3409], ["O", 0.9411, 0.1881, 0.0759], ["O", 0.9758, 0.2414, 0.3883], ["O", 0.1752, 0.6057, 0.1588], ["Al", 0.9408, 0.8491, 0.0467], ["O", 0.1378, 0.2439, 0.558], ["O", 0.1543, 0.7751, 0.5567], ["Zr", 0.0132, 0.3997, 0.4999], ["O", 0.8504, 0.1498, 0.6076], ["O", 0.9173, 0.3468, 0.887], ["O", 0.6684, 0.573, 0.6535], ["O", 0.4945, 0.4797, 0.5222], ["Al", 0.5481, 0.9262, 0.7272], ["O", 0.3322, 0.5352, 0.3178], ["O", 0.4993, 0.0251, 0.849], ["O", 0.6066, 0.0016, 0.6023], ["O", 0.7221, 0.6195, 0.2656], ["Zr", 0.6095, 0.6427, 0.8347], ["O", 0.4902, 0.27, 0.9426], ["O", 0.7538, 0.5377, 0.8832], ["Zr", 0.2188, 0.4094, 0.1787], ["O", 0.2626, 0.771, 0.3409], ["O", 0.5196, 0.4751, 0.8568], ["O", 0.538, 0.7181, 0.4577], ["O", 0.6719, 0.4379, 0.0802], ["O", 0.6123, 0.8513, 0.2969], ["O", 0.2144, 0.5212, 0.538]]}, "run_times": ["r²SCAN and HSE06 on the channel's crystal in our DFT code (8 atoms): 26 s on 16 vCPUs (Intel Xeon).", "melt, quench and vibrations of the glass with PET-MAD, 6 runs (110 atoms): 1,083 to 4,447 s each on 4 vCPUs (AMD EPYC, Intel Xeon).", "r²SCAN relaxation of the glass in our DFT code, 6 runs (110 atoms): 102 to 348 s each on 16 vCPUs (AMD EPYC, Intel Xeon).", "levels of the glass in our DFT code, once with HSE06 and twice with dielectric-dependent PBE0, 6 runs (110 atoms): 188 to 1,112 s each on 16 vCPUs (AMD EPYC, Intel Xeon).", "melt and quench of the insulator on the channel with PET-MAD, 10 runs (225 atoms): 626 to 2,172 s each on 16 vCPUs (AMD EPYC, Intel Xeon).", "r²SCAN relaxation of the stack in our DFT code, 10 runs (225 atoms): 92 to 371 s each on 16 vCPUs (AMD EPYC, Intel Xeon)."]}